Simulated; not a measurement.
{"formula": "Nb6PtAl", "space_group": "Pm-3", "property": "electric field gradients and quadrupole couplings", "method": {"name": "r²SCAN", "program": "dft", "known_error": "In our tests on 74 crystals, none a known magnet or with a U, 83 quadrupole couplings lay typically 10% from the measured ones, but small ones can be far off, and in four salts with nearly degenerate d orbitals Fe's Mössbauer splittings were mostly 1.6 to 3 times too large."}, "notes": ["The gradients are for atoms at rest. Vzz is the tensor's principal value of largest size. A coupling is the size of eQVzz/h, for the isotope's tabulated quadrupole moment Q (Stone, IAEA, INDC(NDS)-0833, 2021).", "Spin–orbit coupling is left out, which can move the gradients at and beside Pt. In our tests it moved some heavy elements' by next to nothing, and Bi's in Bi₂Se₃ by over half.", "The gradients are those of the magnetic state, whose order, uneven filling of the orbitals or slight distortion can give a site a gradient or an asymmetry that the structure's symmetry forbids. Where it makes a site's atoms differ, the largest is given. An NQR line leaves out the hyperfine field of that order, which would split it."], "caution": "The crystal's structure or ground state is in some doubt; see the notes after the results.", "structure": {"cell": {"a": 5.175}, "sites": [["Nb", "6f", 0.2478, 0, 0.5], ["Pt", "1a", 0, 0, 0], ["Al", "1b", 0.5, 0.5, 0.5]], "relaxed_in": "r²SCAN", "starting_structure": "a calculated one, made by putting other elements into a structure from the Materials Project or the Crystallography Open Database and relaxing it with the learned potential PET-OMat"}, "values": {"sites": {"Nb": {"Vzz_1e21_V_per_m2": 8.64, "asymmetry": 0.41, "Vzz_axis": "along ⟨100⟩ (towards a neighbouring Nb)", "isotope": "93Nb", "quadrupole_coupling_size_MHz": 66.9, "highest_NQR_line_MHz": 11.0}, "Pt": {"Vzz_1e21_V_per_m2": 0.0}, "Al": {"Vzz_1e21_V_per_m2": 0.0}}}, "ground_state": {"method": "r²SCAN", "program": "dft", "energy_above_hull_meV_per_atom": 16, "magnetic_order": "ferromagnetic", "kind_of_order_is_decided_in_this_method": false}, "notes_on_the_results": {"notes": ["By Löwdin's projections, Nb's d orbitals hold 4.35 electrons, and dxy + dx²−y² − (dxz + dyz)/2 − dz² is −0.27, with z along the axis of Vzz. These counts move charge from anions to cations, so they compare only between sites with like neighbours, and to about 0.03 electron. A positive imbalance makes Vzz more positive, but uneven p orbitals, which aren't counted, often outweigh it.", "The remaining notes are on the crystal's structure and ground state.", "The magnetic order is undecided, since the lowest states are too close to rank with confidence. DFT often gives a metal weak moments that the real one lacks, so this one's may not be real.", "The moments vanish in a run with spin–orbit coupling, so the magnetic order that is given may exist only without it."]}, "run_times": {"this_property": ["r²SCAN single point with electric field gradients, 2 runs (8 atoms, spin-polarised): 17 s (1,372 k-points) and 29 s (2,662 k-points) on 16 vCPUs (AMD EPYC).", "r²SCAN single point (8 atoms, 686 k-points, spin-polarised): 41 s on 4 vCPUs (AMD EPYC).", "Together these used 15 vCPU-minutes."]}}